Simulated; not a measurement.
{"formula": "Sc4RhIr2", "space_group": "R-3m", "property": "Mössbauer parameters", "of": {"nucleus": "193Ir"}, "method": {"name": "r²SCAN", "program": "dft", "known_error": "These runs use's own PAW data, which differ from the ground state's."}, "notes": ["Spin–orbit coupling is left out, which can move the gradients at and beside Ir. In our tests it moved some heavy elements' by next to nothing, and Bi's in Bi₂Se₃ by over half."], "values": {"sites": {"Ir": {"isomer_shift_mm_per_s": 2.44, "quadrupole_splitting_mm_per_s": -0.36, "Vzz_1e21_V_per_m2": -2.37, "asymmetry": 0, "Vzz_axis": "along c (towards a neighbouring Sc)"}}}, "structure": {"cell": {"a": 4.514, "c": 22.103}, "sites": [["Sc", "6c", 0, 0, 0.1269], ["Sc", "6c", 0, 0, 0.3778], ["Rh", "3a", 0, 0, 0], ["Ir", "6c", 0, 0, 0.2511]], "relaxed_in": "r²SCAN", "starting_structure": "a calculated one from the Alexandria database"}, "ground_state": {"method": "r²SCAN", "program": "dft", "energy_above_hull_meV_per_atom": 6, "magnetic_order": "none"}, "notes_on_the_results": {"notes": ["The parameters are for atoms at rest. Velocities are for the γ ray of 73 keV. The splitting has the sign of eQVzz, for the ground level's tabulated quadrupole moment Q of +751 mb (Stone, IAEA, INDC(NDS)-0833, 2021).", "By Löwdin's projections in the DFT code, Ir's d orbitals hold 8.21 electrons, and dxy + dx²−y² − (dxz + dyz)/2 − dz² is 0.00, with z along the axis of Vzz. These counts move charge from anions to cations, so they compare only between sites with like neighbours, and to about 0.03 electron. A positive imbalance makes Vzz more positive, but uneven p orbitals, which aren't counted, often outweigh it.", "The isomer shift is against Ir metal, from the density at the nucleus by a straight line that is fitted to the measured shifts of 7 sites. So few sites make the known error itself unsure, and five of them are complex ions, which we calculated in salts of our own choice."]}, "run_times": {"this_property": ["r²SCAN single point with electric field gradients (7 atoms, 2,916 k-points): 1.7 min on 4 vCPUs (Intel Xeon).", "r²SCAN single point with electric field gradients on a coarser k-mesh as a check (7 atoms, 1,372 k-points): 36 s on 4 vCPUs (Intel Xeon).", "r²SCAN single point (7 atoms, 864 k-points): 19 s on 4 vCPUs (AMD EPYC).", "Together these used 10 vCPU-minutes."]}}